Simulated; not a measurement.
{"formula": "SrNi4B", "space_group": "P6/mmm", "property": "orbital make-up of the electronic states", "method": {"name": "r²SCAN, with Löwdin's projections of the states", "program": "our DFT code", "known_error": "In our tests on 61 crystals, our DFT code and VASP agreed within 0.05 eV on a centre and 1 point on a share nine times in ten, but another choice of orbitals often changes a share by 10 to 60% of itself, and typically moves a centre by 0.1 eV, or by 0.3 for an early metal's d and 0.7 for a metal's p."}, "notes": ["Our DFT code projects the states on free atoms' orbitals, made orthogonal by Löwdin's method, and our own script averages over energy, so counts and shares are approximate.", "A shell's centre is the mean energy of the middle 80% of its filled states, over all its element's atoms, and its marks are the means around their 10% and 90% points. Its count includes its share of the bonds, so a formally empty shell has one too.", "Energies are from the Fermi level, and states are counted down to −12 eV, or −17 for B 2p. A shell may have gaps between its marks, so its centre is a mean and needn't be a level. Weight in a distant band can pull a mark far out, and the centre too.", "Densities of states are of both spins, and are converged to about 5%, except beside narrow peaks and in dips. Those at the Fermi level are averaged over about 0.1 eV, so beside a steep edge they take in its tail.", "The rest of the states lies in shells that aren't named, such as most elements' outer s, or in no orbital, as between the atoms. Most metals' empty p shells aren't projected on, so their neighbours' counts and shares take in part of that weight.", "The empty d shell of Sr is projected on for the shares, and not for the counts.", "The d shell of Sr is wide enough to take in part of the neighbours' states, so its weight at the Fermi level can be too high."], "values": {"filled_shells": {"Ni 3d": {"electrons_per_atom": 8.9, "centre_eV": -1.72, "lower_mark_eV": -3.4, "upper_mark_eV": -0.4}, "B 2p": {"electrons_per_atom": 2.8, "centre_eV": -4.07, "lower_mark_eV": -5.9, "upper_mark_eV": -1.4}}, "states_at_the_fermi_level_per_eV_per_atom": 0.5, "mean_states_per_eV_per_atom_in_ranges_from_the_fermi_level": {"−1.5 to 0 eV": 1.9, "−0.3 to 0 eV": 1.47, "0 to 0.3 eV": 0.35, "0 to 1.5 eV": 0.37}, "shares_at_the_fermi_level_percent": {"Ni 3d": 79, "B 2p": 6, "Sr 4d": 5, "the rest": 10}, "states_at_the_fermi_level_per_eV_per_atom_of_its_element": {"Sr 4d": 0.14, "Ni 3d": 0.59, "B 2p": 0.18}}, "structure": {"cell": {"a": 5.135, "c": 6.776}, "sites": [["Sr", "1a", 0, 0, 0], ["Sr", "1b", 0, 0, 0.5], ["Ni", "2c", "1/3", "2/3", 0], ["Ni", "6i", 0.5, 0, 0.2969], ["B", "2d", "1/3", "2/3", 0.5]], "relaxed_in": "r²SCAN", "starting_structure": "a calculated one from the Alexandria database"}, "ground_state": {"method": "r²SCAN", "program": "our DFT code", "energy_above_hull_meV_per_atom": 33, "magnetic_order": "none"}, "notes_on_the_results": {"notes": ["Within 1.5 eV of the Fermi level the density of states, per eV and atom and averaged over about 0.1 eV, is highest (3.02) at −1.15 eV. It stays above half of that from −2.78 to −0.93 eV, which reaches beyond those 1.5 eV. Within 1.5 eV of the Fermi level it is lowest (0.21) at +1.25 eV."]}, "run_times": {"this_property": ["Our DFT code, r²SCAN single point with density of states, 2 runs (12 atoms, 384 k-points, 2,250-point k-mesh for the density of states): 20 to 21 s each on 16 vCPUs (AMD EPYC).", "Of these, the runs added for the analysis of the shells (methods run: r²SCAN) used 5.6 vCPU-minutes.", "Of these, the runs added for the analysis of the Fermi level (methods run: r²SCAN) used 5.3 vCPU-minutes.", "A calculation may also rest on runs that weren't added for it."]}}